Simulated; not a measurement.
{"series": "The ions of SiH₄₋ₙ(OEt)ₙ, in the gas", "what_changes": "the number of H ligands that OEt replaces, n", "about": "These values are gathered from the members' own records, and the series may have further members that aren't given here. A pair of members is compared in the methods that have both. The methods disagree on it if two put it in opposite orders, each by more than any stated margin, and it's otherwise too close to tell if one is within that margin. Signs are counted likewise. A percentage is null where the mean size is within the margin. Agreement between methods doesn't show that they're right.", "quantities": [{"quantity": "the vertical ionisation energy, in eV", "methods_and_checks": ["Single points in PySCF, in a triple-zeta basis with diffuse functions (quadruple zeta for CCSD(T)), on ωB97X-D3(BJ) structures, with a shared spin–orbit shift and, unless the value is vertical, zero-point energy. A member may never have been made. The check that follows covers only the members that are marked as within it. On 58 measured vertical ionisation energies of main-group molecules (all closed-shell, and mostly halides, hydrides and organics), ωB97M-V is off by a mean of 0.14 eV (1.3%), which passes the limit of 3% that was set beforehand, as do its trends."], "members": [{"member": "SiH4", "note": "It's within the check.", "ωB97M-V": 12.59, "PBE0-D3(BJ)": 12.42, "r²SCAN-D4": 12.29, "B2GP-PLYP-D3(BJ)": 12.68, "CCSD(T)": 12.81}, {"member": "SiH3(OEt)", "ωB97M-V": 10.46, "PBE0-D3(BJ)": 10.21, "r²SCAN-D4": 10.03, "B2GP-PLYP-D3(BJ)": 10.62, "CCSD(T)": 10.69}, {"member": "SiH2(OEt)2", "ωB97M-V": 10.39, "PBE0-D3(BJ)": 9.96, "r²SCAN-D4": 9.63, "B2GP-PLYP-D3(BJ)": 10.59, "CCSD(T)": 10.59}, {"member": "SiH(OEt)3", "ωB97M-V": 10.28, "PBE0-D3(BJ)": 9.77, "r²SCAN-D4": 9.34, "B2GP-PLYP-D3(BJ)": 10.2}, {"member": "Si(OEt)4", "ωB97M-V": 10.04, "PBE0-D3(BJ)": 9.45, "r²SCAN-D4": 8.97, "B2GP-PLYP-D3(BJ)": 9.95}], "agreement": {"margin": 0.05, "all methods": {"on_each_member's_sign": {"agree": 5, "disagree": 0}, "on_each_pair's_order": {"agree": 9, "disagree": 0, "too_close_to_tell": 1}}, "PBE0-D3(BJ) against ωB97M-V": {"on_each_member's_sign": {"agree": 5, "disagree": 0}, "on_each_pair's_order": {"agree": 10, "disagree": 0}, "mean_difference": -0.39, "mean_absolute_difference_as_percent_of_the_mean_size": 3.6, "mean_absolute_difference_in_changes_between_members_as_percent_of_their_mean_size": 20.8}, "r²SCAN-D4 against ωB97M-V": {"on_each_member's_sign": {"agree": 5, "disagree": 0}, "on_each_pair's_order": {"agree": 10, "disagree": 0}, "mean_difference": -0.7, "mean_absolute_difference_as_percent_of_the_mean_size": 6.5, "mean_absolute_difference_in_changes_between_members_as_percent_of_their_mean_size": 38.8}, "B2GP-PLYP-D3(BJ) against ωB97M-V": {"on_each_member's_sign": {"agree": 5, "disagree": 0}, "on_each_pair's_order": {"agree": 9, "disagree": 0, "too_close_to_tell": 1}, "mean_difference": 0.056, "mean_absolute_difference_as_percent_of_the_mean_size": 1.2, "mean_absolute_difference_in_changes_between_members_as_percent_of_their_mean_size": 15.5}, "CCSD(T) against ωB97M-V": {"on_each_member's_sign": {"agree": 3, "disagree": 0}, "on_each_pair's_order": {"agree": 3, "disagree": 0}, "mean_difference": 0.217, "mean_absolute_difference_as_percent_of_the_mean_size": 1.9, "mean_absolute_difference_in_changes_between_members_as_percent_of_their_mean_size": 1.4}}}, {"quantity": "the adiabatic ionisation energy, in eV", "methods_and_checks": ["Single points in PySCF, in a triple-zeta basis with diffuse functions (quadruple zeta for CCSD(T)), on ωB97X-D3(BJ) structures, with a shared spin–orbit shift and, unless the value is vertical, zero-point energy. A member may never have been made. Each ion has the lowest form that any start reached. Other isomers weren't searched for, and may lie lower. The check that follows covers only the members that are marked as within it. On 34 measured adiabatic ionisation energies of main-group molecules (mostly small hydrides, halides and alkyls, and none of Ga, In, Sn or Zn), ωB97M-V is off by a mean of 0.16 eV (1.6%), which passes the limit of 3% that was set beforehand, as do its trends."], "members": [{"member": "SiH4", "note": "SiH4⁺ has 1 new H–H contact at a bonding distance (0.79 Å). So this value isn't comparable with an intact ion's.", "ωB97M-V": 10.89, "PBE0-D3(BJ)": 10.78, "r²SCAN-D4": 10.77, "B2GP-PLYP-D3(BJ)": 10.85, "CCSD(T)": 10.97}, {"member": "SiH3(OEt)", "ωB97M-V": 9.89, "PBE0-D3(BJ)": 9.73, "r²SCAN-D4": 9.62, "B2GP-PLYP-D3(BJ)": 9.95, "CCSD(T)": 10.06}, {"member": "SiH2(OEt)2", "ωB97M-V": 9.63, "PBE0-D3(BJ)": 9.41, "r²SCAN-D4": 9.21, "B2GP-PLYP-D3(BJ)": 9.76, "CCSD(T)": 9.87}, {"member": "SiH(OEt)3", "ωB97M-V": 9.48, "PBE0-D3(BJ)": 9.25, "r²SCAN-D4": 9.03, "B2GP-PLYP-D3(BJ)": 9.54}, {"member": "Si(OEt)4", "ωB97M-V": 9.3, "PBE0-D3(BJ)": 9.07, "r²SCAN-D4": 8.8, "B2GP-PLYP-D3(BJ)": 9.36}], "agreement": {"margin": 0.05, "all methods": {"on_each_member's_sign": {"agree": 5, "disagree": 0}, "on_each_pair's_order": {"agree": 10, "disagree": 0}}, "PBE0-D3(BJ) against ωB97M-V": {"on_each_member's_sign": {"agree": 5, "disagree": 0}, "on_each_pair's_order": {"agree": 10, "disagree": 0}, "mean_difference": -0.19, "mean_absolute_difference_as_percent_of_the_mean_size": 1.9, "mean_absolute_difference_in_changes_between_members_as_percent_of_their_mean_size": 8.6}, "r²SCAN-D4 against ωB97M-V": {"on_each_member's_sign": {"agree": 5, "disagree": 0}, "on_each_pair's_order": {"agree": 10, "disagree": 0}, "mean_difference": -0.352, "mean_absolute_difference_as_percent_of_the_mean_size": 3.6, "mean_absolute_difference_in_changes_between_members_as_percent_of_their_mean_size": 26.2}, "B2GP-PLYP-D3(BJ) against ωB97M-V": {"on_each_member's_sign": {"agree": 5, "disagree": 0}, "on_each_pair's_order": {"agree": 10, "disagree": 0}, "mean_difference": 0.054, "mean_absolute_difference_as_percent_of_the_mean_size": 0.7, "mean_absolute_difference_in_changes_between_members_as_percent_of_their_mean_size": 9.5}, "CCSD(T) against ωB97M-V": {"on_each_member's_sign": {"agree": 3, "disagree": 0}, "on_each_pair's_order": {"agree": 3, "disagree": 0}, "mean_difference": 0.163, "mean_absolute_difference_as_percent_of_the_mean_size": 1.6, "mean_absolute_difference_in_changes_between_members_as_percent_of_their_mean_size": 12.7}}}, {"quantity": "the peak of the total cross section for ionisation by electrons, in Å²", "methods_and_checks": ["The binary-encounter-Bethe (BEB) model, on PySCF's Hartree–Fock orbitals with its threshold moved to DFT's ionisation energy, or on G₀W₀'s levels from ωB97X-D3(BJ). Both have core potentials beyond Ne. On 13 measured peak cross sections of main-group molecules (etchants, CO2 and halides of Si, Ga, Ge and Sn), BEB on Hartree–Fock's levels is off by a mean of 1.54 Å² (20.6%), and it misses the limits that were set beforehand (20% in values, 50% in their differences, and 85% of those with the right sign). On those 13, BEB on G₀W₀'s levels is off by 22.7%, and misses the limits too. On 7 more (alcohols, oxides of nitrogen and C2H2), which are too few to judge, the two are off by 12.5% and 20.6%, or 16.1% and 19.5% with a rough value for SiMe4."], "members": [{"member": "SiH4", "BEB on Hartree–Fock's levels": 5.17, "BEB on G₀W₀'s levels": 5.05}, {"member": "SiH3(OEt)", "BEB on Hartree–Fock's levels": 10.7, "BEB on G₀W₀'s levels": 11.6}, {"member": "SiH2(OEt)2", "BEB on Hartree–Fock's levels": 16.6, "BEB on G₀W₀'s levels": 18.6}, {"member": "SiH(OEt)3", "BEB on Hartree–Fock's levels": 22.6, "BEB on G₀W₀'s levels": 25.7}, {"member": "Si(OEt)4", "BEB on Hartree–Fock's levels": 29.2, "BEB on G₀W₀'s levels": 33.1}], "agreement": {"BEB on G₀W₀'s levels against BEB on Hartree–Fock's levels": {"on_each_member's_sign": {"agree": 5, "disagree": 0}, "on_each_pair's_order": {"agree": 10, "disagree": 0}, "mean_difference": 1.96, "mean_absolute_difference_as_percent_of_the_mean_size": 11.9, "mean_absolute_difference_in_changes_between_members_as_percent_of_their_mean_size": 17.1}}}, {"quantity": "the mean static electronic polarisability, in Å³", "methods_and_checks": ["ωB97M-V without its VV10 term, in PySCF, with all electrons in x2c-TZVPPall and diffuse functions. The polarisability is the electronic part alone, from the dipole in small static fields. The check that follows covers only the members that are marked as within it. On 16 measured polarisabilities (of hydrides, halides, three metallocenes and OsO4), ωB97M-V is off by a mean of 0.31 Å³ (3.6%), which passes the limit of 6% that was set beforehand, as do its trends."], "members": [{"member": "SiH4", "note": "It's within the check.", "ωB97M-V": 4.61}, {"member": "SiH3(OEt)", "ωB97M-V": 8.61}, {"member": "SiH2(OEt)2", "ωB97M-V": 12.6}, {"member": "SiH(OEt)3", "ωB97M-V": 16.5}, {"member": "Si(OEt)4", "ωB97M-V": 20.2}]}]}